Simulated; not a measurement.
{"formula": "Y4CoCr3O12", "space_group": "P-1", "property": "Bader charges", "method": {"name": "r²SCAN+U (U = 2.3 eV on Co and 1 eV on Cr), with Bader's analysis of the density", "program": "our DFT code", "known_error": "In our tests on over 100 crystals, our DFT code's and VASP's mean charges of an element differed by 0.01 e in the median, and by about 0.3 e at most, in perchlorates, where our DFT code's match a calculation with all the electrons."}, "notes": ["Sites are numbered by element in the order of the structure's list, and are given only where an element's atoms differ by 0.05 e or more.", "A Bader charge is not an oxidation state: in a salt it's usually smaller, and in an alloy it also counts how the atoms share the space.", "Our own script averages the atoms' charges, and gives any maximum of the density on a bond between two like atoms of a non-metal or metalloid to those atoms.", "The remaining notes are on the crystal's structure and ground state.", "In our tests on oxides, the gap in r²SCAN with a U missed measured ones by 0.5 eV on average, and was about as often too wide as too narrow.", "r²SCAN+U can choose the wrong magnetic order, or give one to a crystal that really has none."], "structure": {"cell": {"a": 5.223, "b": 5.51, "c": 7.506, "alpha": 90.28, "beta": 90.11, "gamma": 90.1}, "sites": [["Y", "2i", 0.0164, 0.4309, 0.2478], ["Y", "2i", 0.4806, 0.9334, 0.2481], ["Co", "1a", 0, 0, 0], ["Cr", "1b", 0, 0, 0.5], ["Cr", "1e", 0.5, 0.5, 0], ["Cr", "1h", 0.5, 0.5, 0.5], ["O", "2i", 0.105, 0.9664, 0.7539], ["O", "2i", 0.1921, 0.7017, 0.0529], ["O", "2i", 0.1926, 0.6978, 0.4471], ["O", "2i", 0.3017, 0.197, 0.0531], ["O", "2i", 0.3065, 0.1976, 0.4462], ["O", "2i", 0.3969, 0.4658, 0.7505]], "relaxed_in": "r²SCAN+U (U = 2.3 eV on Co and 1 eV on Cr)", "starting_structure": "a guess, made by putting other elements into another crystal's structure, and relaxing or resizing it with learned potentials"}, "values": {"mean_charges_e": {"Y": 2.24, "Co": 1.53, "Cr": 1.85, "O": -1.34}, "charges_of_unlike_sites_e": {"O1": -1.3, "O2": -1.32, "O3": -1.36, "O4": -1.31, "O5": -1.36, "O6": -1.35}, "mean_basin_volumes_Å3": {"Y": 11.8, "Co": 7.3, "Cr": 7.4, "O": 11.6}}, "ground_state": {"method": "r²SCAN+U", "program": "our DFT code", "energy_above_hull_meV_per_atom": 4, "magnetic_order": "ferrimagnetic"}, "run_times": {"this_property": ["Our DFT code, r²SCAN+U single point with Bader charges (20 atoms, 192 k-points, spin-polarised): 1.9 min on 16 vCPUs (AMD EPYC)."]}}